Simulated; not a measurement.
{"material": "amorphous Sb₆₀Te₄₀", "family": "selector and phase-change alloys", "design": {"base": "Te", "second": "Sb", "second_percent": 60, "third": null, "third_percent": 0, "fourth": null, "fourth_percent": 0}, "nominal_atomic_percent": {"Sb": 60.0, "Te": 40.0}, "method": "One cell of this glass, which learned potentials quenched from the melt and DFT then relaxed. One cell's values scatter about the glass's. The melts were cooled under a load, which was chosen to bring six trial glasses near their measured densities. So fast a quench leaves more disorder than a real glass has, and the composition may really crystallise or unmix. VASP then calculated the cells in r²SCAN+rVV10 at one k-point, without spin. A learned potential proposes how the ions follow a strain or a field, and directions in which it slides are pinned. That can leave one cell's modulus a fifth too high. The moduli are Voigt's averages, an upper bound. Neighbours are counted within 0.4 Å of the sum of their covalent radii but not across four-membered rings, and their means are over the atoms. The mean bond length averages each kind of bond's median. The formation energy is from the elements' crystals and molecules, with no correction. The electrons' responses are plain r²SCAN's. The spectrum is of independent electrons on a finer mesh, with the empty bands raised by HSE06's shift. Tauc's line is fitted where α is 100,000 to 400,000 per cm. The index is at 1550 nm, from that spectrum alone. The index leaves out the defects' absorption, below the Tauc gap or under 0.25 eV in r²SCAN. A nearly gapless cell's index can be a fifth from the others'.", "check_against_measurements": {"summary": "Against measurements on chalcogenide films and glasses, this method's mean error, and its root-mean-square error in a change, were: density 3% low and 4% (32 cases, and 1 with no value); Young's modulus 14% low and 20% (32 cases); index 7% high and 11% (18 cases); dielectric constant κ 4% high and 24% (8 cases, and 2 with no value); Tauc gap 22% low and 29% (27 cases). Over amorphous materials of all sorts, they were 1% high and 2% for 50 bond lengths, and 1% high and 13% for 53 coordination numbers. Between like materials the Tauc gap did no better than predicting no change. There were too few cases to judge dielectric constant κ. No formation energy or thermal conductivity was compared.", "properties": {"density": {"bar": "met", "least_change_taken_as_resolved": "10%"}, "Young's modulus": {"bar": "missed, with an error in a change of 20%, against a bar of 13% and 44% for predicting no change", "least_change_taken_as_resolved": "22%"}, "refractive index": {"bar": "missed, with an error in a change of 11%, against a bar of 3.5% and 22% for predicting no change", "least_change_taken_as_resolved": "13%"}, "mean bond length": {"bar": "missed, with an error in a change of 2.7% among films, against a bar of 2% and 22% for predicting no change", "least_change_taken_as_resolved": "4%"}, "mean coordination number": {"bar": "missed, with an error in a change of 13% (15% among films), against a bar of 10% and 69% for predicting no change", "least_change_taken_as_resolved": "17%"}}, "failed": {"Tauc gap, between like materials": "an error in a change of 29%, against a bar of 9% and 24% for predicting no change"}}, "atoms_in_the_cell": {"Sb": 60, "Te": 40}, "density_g_per_cm3": 5.933, "youngs_modulus_gpa": 21.913, "mean_coordination": 2.86, "mean_bond_length_angstrom": 2.889, "formation_energy_ev_per_atom": 0.05, "refractive_index": 5.684, "tauc_gap_ev": 0.396, "bulk_modulus_gpa": 18.458, "shear_modulus_gpa": 8.414, "hse06_gap_between_levels_at_gamma_ev": 0.638, "failures": ["It gave no response to a field. Its gap in r²SCAN is under 0.25 eV, which is too narrow for a finite field."], "structure_from_the_learned_potential": {"cubic_cell_side_angstrom": 14.764, "positions_angstrom": {"Sb": [[9.153, 10.83, 1.96], [13.316, 12.725, 8.453], [10.471, 10.436, 6.316], [8.299, 14.612, 3.854], [10.421, 12.94, 8.16], [14.305, 3.673, 7.635], [7.842, 6.057, 6.756], [3.79, 10.852, 11.038], [8.073, 13.16, 12.015], [1.352, 9.169, 5.301], [5.744, 6.202, 12.781], [9.273, 0.145, 0.021], [1.255, 5.978, 13.995], [6.219, 3.053, 1.901], [2.095, 9.118, 12.664], [13.081, 13.817, 5.711], [3.58, 6.095, 5.656], [1.393, 0.045, 7.217], [12.628, 4.345, 4.832], [11.128, 12.311, 3.775], [5.164, 3.651, 11.505], [1.769, 11.082, 1.775], [6.254, 9.429, 10.796], [2.305, 13.016, 14.002], [13.07, 4.989, 11.555], [9.644, 8.45, 8.328], [13.254, 7.839, 11.177], [4.33, 11.287, 6.77], [0.038, 0.467, 3.47], [9.35, 4.109, 10.891], [10.016, 4.936, 3.795], [11.619, 14.068, 1.472], [4.548, 9.594, 0.276], [10.36, 7.947, 13.454], [5.845, 0.124, 7.027], [3.792, 5.189, 0.267], [12.599, 3.712, 0.886], [12.981, 7.124, 5.565], [1.234, 7.896, 10.198], [4.144, 6.881, 8.372], [11.744, 4.43, 8.996], [3.398, 2.447, 13.493], [10.722, 5.061, 13.239], [0.536, 11.759, 4.32], [7.7, 11.637, 9.616], [12.23, 7.176, 8.366], [6.218, 0.351, 10.975], [7.392, 7.477, 1.859], [3.218, 1.66, 8.955], [6.069, 4.725, 8.642], [12.299, 12.776, 11.572], [4.167, 9.041, 4.766], [14.748, 3.368, 13.751], [13.799, 0.38, 12.469], [4.171, 7.395, 2.159], [5.574, 0.993, 14.679], [1.458, 1.845, 1.285], [0.852, 2.972, 10.109], [13.755, 10.821, 14.692], [12.242, 1.657, 2.997]], "Te": [[10.176, 10.225, 10.459], [14.474, 13.832, 0.388], [9.099, 2.368, 1.814], [7.31, 12.718, 5.856], [10.738, 0.472, 6.456], [3.451, 14.442, 1.489], [5.864, 1.219, 4.049], [10.257, 14.587, 10.701], [7.3, 9.388, 14.438], [3.06, 13.494, 5.262], [7.502, 2.438, 12.663], [7.638, 5.256, 14.585], [7.928, 6.512, 10.602], [1.895, 10.444, 7.937], [13.509, 0.98, 9.525], [13.135, 7.911, 14.239], [14.426, 5.014, 2.784], [9.455, 3.785, 6.359], [0.749, 6.173, 7.143], [5.19, 12.243, 13.092], [7.408, 13.103, 1.552], [4.86, 13.143, 9.114], [0.276, 11.21, 11.96], [2.37, 0.234, 11.927], [4.227, 3.305, 6.859], [1.304, 8.278, 2.101], [7.719, 1.361, 8.776], [13.147, 10.139, 7.131], [2.331, 5.498, 11.324], [3.173, 3.614, 2.686], [11.437, 1.793, 13.337], [11.092, 11.618, 13.926], [6.282, 5.571, 4.445], [1.295, 2.203, 5.363], [6.043, 8.942, 7.972], [7.428, 9.759, 3.891], [10.332, 7.639, 1.541], [10.182, 7.659, 4.856], [4.504, 11.212, 2.685], [12.97, 10.339, 2.956]]}}, "structure_relaxed_by_dft": {"cubic_cell_side_angstrom": 15.144, "positions_angstrom": {"Sb": [[9.289, 11.147, 1.897], [13.288, 13.179, 8.253], [10.716, 10.661, 6.335], [8.595, 14.871, 4.053], [10.391, 13.112, 8.254], [14.772, 3.715, 7.567], [7.768, 6.243, 6.901], [3.972, 11.26, 11.549], [8.296, 13.285, 12.305], [1.313, 9.57, 5.584], [6.185, 6.143, 13.083], [9.596, 0.059, 15.131], [1.263, 6.16, 14.631], [6.637, 3.05, 2.005], [2.087, 9.576, 13.044], [12.923, 14.357, 5.567], [3.525, 6.333, 5.898], [1.522, 15.001, 7.484], [13.088, 4.631, 4.791], [11.354, 12.594, 3.685], [5.478, 3.587, 11.884], [1.881, 11.498, 1.993], [6.276, 9.602, 11.185], [2.432, 13.596, 14.447], [13.505, 5.06, 11.635], [9.847, 8.698, 8.32], [13.716, 7.942, 11.436], [4.366, 11.434, 7.131], [0.13, 0.512, 3.3], [9.611, 4.332, 10.943], [10.31, 4.99, 4.009], [11.989, 14.486, 1.474], [4.698, 9.8, 0.536], [10.758, 8.073, 13.709], [6.049, 15.021, 7.229], [3.826, 5.363, 0.505], [12.837, 3.813, 0.719], [13.242, 7.381, 5.705], [1.407, 8.074, 10.691], [4.171, 6.743, 8.694], [11.578, 4.545, 8.781], [3.67, 2.712, 13.987], [11.115, 5.182, 13.283], [0.693, 12.22, 4.537], [7.803, 11.708, 9.931], [12.393, 7.32, 8.476], [6.466, 0.155, 11.347], [7.92, 7.519, 1.912], [3.342, 1.461, 9.139], [6.204, 4.668, 8.825], [12.731, 13.239, 11.774], [4.124, 9.125, 5.12], [14.994, 3.723, 13.909], [14.157, 0.477, 12.826], [4.114, 7.672, 2.511], [5.768, 1.103, 15.124], [1.612, 2.087, 1.351], [1.05, 3.058, 9.987], [14.154, 11.273, 15.04], [12.72, 1.732, 2.966]], "Te": [[10.408, 10.537, 10.429], [14.906, 14.244, 0.422], [9.38, 2.177, 1.874], [7.448, 12.93, 5.951], [10.677, 0.488, 6.604], [3.515, 15.104, 1.583], [6.359, 1.392, 4.398], [10.486, 14.729, 10.913], [7.4, 9.407, 14.957], [3.127, 13.739, 5.464], [7.756, 2.252, 12.974], [7.993, 5.148, 14.966], [8.098, 6.729, 10.924], [1.857, 10.77, 8.203], [14.093, 1.185, 9.965], [13.508, 8.273, 14.339], [14.5, 5.483, 2.543], [9.488, 3.993, 6.605], [0.62, 6.314, 7.352], [5.44, 12.447, 13.645], [7.638, 13.453, 1.616], [4.845, 13.41, 9.333], [0.477, 11.804, 12.379], [2.629, 0.402, 12.393], [4.268, 3.296, 7.165], [1.428, 8.624, 2.268], [7.84, 1.163, 9.064], [13.394, 10.539, 7.256], [2.542, 5.881, 12.082], [3.268, 3.838, 2.847], [11.762, 1.801, 13.67], [11.561, 12.068, 14.147], [6.17, 5.716, 4.658], [1.188, 2.052, 5.687], [5.883, 8.996, 8.413], [7.696, 9.914, 3.801], [10.727, 7.724, 1.426], [10.438, 7.719, 4.816], [4.608, 11.589, 2.748], [13.345, 10.764, 2.868]]}}, "run_times": ["melt and quench on a learned NEP in LAMMPS, and an anneal on PET-MAD-S 1.6, 6 runs (100 atoms): 1,214 to 1,377 s each on 4 vCPUs (AMD EPYC).", "r²SCAN+rVV10 relaxation in VASP, 6 runs (100 atoms): 715 to 1,562 s each on 16 vCPUs (AMD EPYC, Intel Xeon).", "r²SCAN response to a field in VASP, with no result, 3 runs: 63 to 84 s each on 16 vCPUs (AMD EPYC, Intel Xeon).", "r²SCAN+rVV10 elastic constants in VASP, 6 runs (100 atoms): 934 to 1,806 s each on 16 vCPUs (AMD EPYC, Intel Xeon).", "HSE06 levels in VASP, 4 runs (100 atoms): 177 to 224 s each on 16 vCPUs (AMD EPYC, Intel Xeon).", "r²SCAN optical spectrum in VASP, 4 runs (100 atoms): 425 to 748 s each on 16 vCPUs (AMD EPYC, Intel Xeon).", "r²SCAN response to a field in VASP (100 atoms): 3,913 s on 16 vCPUs (Intel Xeon)."]}